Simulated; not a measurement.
{"formula": "FeW2Cl10", "space_group": "C2/c", "property": "relaxed structure and formation energy", "method": {"name": "r²SCAN+U+rVV10 (U = 2.5 eV on Fe and 3 eV on W)", "program": "dft", "known_error": "On oxides and halides with a U in our tests, it missed measured formation enthalpies by 0.03 eV per atom and volumes by 2% on average. Its competing phases and elements may have used any of our builds. Put on one zero, their energies agreed within 0.13 meV per atom in nine of ten, but about one magnetic run in fifty ended in another state."}, "notes": ["A learned potential took the relaxation's first steps, and DFT finished it. No distortion of lower symmetry was looked for, except any that an order of spins or orbitals brings, so the crystal may be unstable against one.", "The values with spin–orbit coupling rest on a further run, with no atom moved and the spins started along c. All the others leave it out.", "The hull is built from a list of measured and predicted phases of these elements, in the same method. Most of those were relaxed by a learned potential and then loosely by DFT, which in a few left the potential's cell as it was.", "The energies of the metals with a U, and of O₂, F₂ and Cl₂, each have a shift that is fitted to measured formation enthalpies.", "A label such as W1 counts that element's sites, in the structure's order.", "The formation energy is relative to Fe's fitted energy, W's fitted energy and Cl₂'s fitted energy.", "Our list of phases has no other structure of this formula, so none was compared.", "Its gap is called direct or indirect in the zone of the magnetic cell, which is twice as large as the crystal's primitive cell and folds its bands.", "The formation energy isn't corrected for spin–orbit coupling.", "The magnetic orders were compared without spin–orbit coupling, which is strong on W, and can change which is lowest.", "r²SCAN+U+rVV10 can choose the wrong magnetic order, or give one to a crystal that really has none."], "caution": "Some of these results are doubtful; see the notes after them.", "values": {"formation_energy_eV_per_atom": -1.042, "energy_above_hull_meV_per_atom": 21, "band_gap_eV": 0.58, "gap_is_direct": false, "least_direct_gap_eV": 0.6, "density_g_per_cm3": 4.09, "volume_Å3_per_atom": 24.29, "magnetic_order": "antiferromagnetic", "kind_of_order_is_decided_in_this_method": true, "net_moment_μB_per_formula_unit": 0.0, "band_gap_with_spin_orbit_eV": 0.55, "dimensions_of_bonding": 2, "is_polar": false, "nearest_neighbours_Å": {"W–Cl": 2.26, "Fe–Cl": 2.41}, "neighbours": {"Fe": "6 Cl (2 at 2.41, 2 at 2.44 and 2 at 2.62 Å) [FeCl₆ octahedron, angles 79 to 96°]", "W1": "6 Cl (2 at 2.26, 2 at 2.34 and 2 at 2.44 Å) [WCl₆ octahedron]", "W2": "6 Cl (4 at 2.44 and 2 at 2.52 Å) [WCl₆ octahedron]", "Cl1, Cl3 and Cl4": "1 W at 2.34 to 2.44 Å and 1 Fe at 2.41 to 2.62 Å (W–Cl–Fe 91 to 96°)", "Cl2": "2 W at 2.44 and 2.52 Å (92° apart)", "Cl5": "1 W at 2.26 Å"}, "shortest_distances_of_other_pairs_Å": {"Fe–W": 3.48, "W–W": 3.57}, "lowest_mixture_of_other_formulas": [{"formula": "FeWCl6", "space_group": "C2/c", "share_of_atoms": 0.615, "formation_energy_eV_per_atom": -1.097, "structure_is_from": "our own calculations"}, {"formula": "WCl5", "space_group": "P-1", "share_of_atoms": 0.231, "formation_energy_eV_per_atom": -0.957, "structure_is_by_analogy": true}, {"formula": "WCl3", "space_group": "R-3", "share_of_atoms": 0.154, "formation_energy_eV_per_atom": -1.085}], "energy_above_that_mixture_meV_per_atom": 21}, "structure": {"cell": {"a": 6.132, "b": 17.787, "c": 11.825, "beta": 101.63}, "sites": [["Fe", "4e", 0, 0.0408, 0.25], ["W", "4e", 0, 0.2478, 0.25], ["W", "4e", 0, 0.4486, 0.25], ["Cl", "8f", 0.1108, 0.1547, 0.1332], ["Cl", "8f", 0.1168, 0.3452, 0.1295], ["Cl", "8f", 0.1299, 0.4548, 0.6325], ["Cl", "8f", 0.1306, 0.0508, 0.6249], ["Cl", "8f", 0.1555, 0.2469, 0.6365]], "relaxed_in": "r²SCAN+U+rVV10 (U = 2.5 eV on Fe and 3 eV on W)", "before_relaxation": {"source": "a calculated one from the Open Quantum Materials Database", "space_group": "C2/c", "cell": {"a": 6.175, "b": 16.805, "c": 12.094, "beta": 99.84}, "sites": [["Fe", "4e", 0, 0.0567, 0.25], ["W", "4e", 0, 0.2711, 0.25], ["W", "4e", 0, 0.4292, 0.25], ["Cl", "8f", 0.1083, 0.16, 0.1348], ["Cl", "8f", 0.1307, 0.3504, 0.1127], ["Cl", "8f", 0.1373, 0.4623, 0.6402], ["Cl", "8f", 0.1508, 0.0539, 0.6371], ["Cl", "8f", 0.1575, 0.2435, 0.6414]]}}, "notes_on_the_results": {"notes": ["The crystal's relaxation moved far from the starting structure.", "Through its 6 Cl, Fe shares edges with 3 W. Through its 6 Cl, W1 shares edges with 1 Fe and 1 W. Through its 6 Cl, W2 shares edges with 2 Fe and 1 W.", "The strongest bonds, judged by their lengths, form layers, and the shortest contact between those is Cl–Cl at 3.56 Å.", "Occupations of the d shells' natural orbitals, out of 1 for each spin, with U = 2.5 eV on Fe and 3 eV on W: Fe, majority 1.00 × 4, 0.99 and minority 0.99, 0.15, 0.09, 0.03 × 2; W1, majority 0.98, 0.47, 0.41, 0.37, 0.34 and minority 0.44, 0.40, 0.29, 0.28, 0.17; W2, majority 0.98 × 2, 0.97, 0.34, 0.32 and minority 0.29, 0.27, 0.10 × 2, 0.09.", "The electrons with a U may settle in several states, and this is the lowest that a search found in this cell.", "A U works against bonds between atoms of Mo or W, and favours moments in their place. In our tests the U stretched the Mo–Mo pairs of four halides 0.6 to 0.7 Å beyond their measured lengths, which r²SCAN alone missed by 0.2 to 0.3. It stretched two other crystals' by 0.2, and left several as they were. In this crystal, atoms of Mo or W have moments, and their polyhedra share edges or faces. Not all such neighbours really bond. But if these do, their moments, their couplings and the gap may be false, and a form with shorter bonds may be more stable.", "The gap in r²SCAN+U+rVV10 may be too narrow, but a U on Mo or W can also open a gap in a crystal that is really a metal."]}, "run_times": {"relaxation_and_ground_state": ["The learned potential PET-OMat, first guess at the structure, which DFT may not use (26 atoms): 12 s on 4 vCPUs (AMD EPYC).", "r²SCAN+U+rVV10 single point, 15 runs: from 8 s (52 atoms, 6 k-points, spin-polarised, light settings) to 2.9 min (52 atoms, 12 k-points, spin-polarised, light settings) on 16 vCPUs, summing to 18 min.", "r²SCAN+U+rVV10 search for the lowest filling of the orbitals (26 atoms, 5 k-points, spin-polarised, light settings): 17 min on 4 vCPUs (Intel Xeon).", "r²SCAN+U+rVV10 search for the lowest filling of the orbitals (52 atoms, 3 k-points, spin-polarised, light settings): 4.3 min on 16 vCPUs (AMD EPYC).", "r²SCAN+U+rVV10 single point, 42 runs (spin-polarised): from 36 s (26 atoms, 24 k-points, light settings) to 13 min (52 atoms, 12 k-points, light settings) on 16 vCPUs, summing to 2.3 h.", "r²SCAN+U+rVV10 relaxation, 3 runs (26 atoms, spin-polarised): from 2.9 min (45 k-points, 12 steps) to 5.8 min (72 k-points, 12 steps) on 16 vCPUs (Intel Xeon), summing to 12 min.", "r²SCAN+U+rVV10 relaxation, with its SCF unconverged, 5 runs (spin-polarised): from 5.8 min to 21 min (both of those: 52 atoms, 16 k-points) on 16 vCPUs, summing to 68 min.", "r²SCAN+U+rVV10 relaxation, 5 runs (spin-polarised): from 14 min (52 atoms, 36 k-points, 2 steps) to 2.0 h (52 atoms, 16 k-points, 12 steps) on 32 vCPUs (Intel Xeon), summing to 3.8 h.", "r²SCAN+U+rVV10 single point with band energies, 3 runs (52 atoms, spin-polarised): from 87 s (12 k-points, bands at 17 k-points) to 3.0 min (36 k-points, bands at 51 k-points) on 16 vCPUs, summing to 6.7 min.", "r²SCAN+U+rVV10+SOC single point with band energies (52 atoms, 12 k-points, bands at 17 k-points): 8.8 min on 16 vCPUs (Intel Xeon).", "Together these used 193 vCPU-hours."]}}